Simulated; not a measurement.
{"material": "amorphous Sb₅₉Te₄₁", "family": "selector and phase-change alloys", "design": {"base": "Te", "second": "Sb", "second_percent": 59, "third": null, "third_percent": 0, "fourth": null, "fourth_percent": 0}, "nominal_atomic_percent": {"Sb": 59.0, "Te": 41.0}, "method": "One cell of this glass, which learned potentials quenched from the melt and DFT then relaxed. One cell's values scatter about the glass's. The melts were cooled under a load, which was chosen to bring six trial glasses near their measured densities. So fast a quench leaves more disorder than a real glass has, and the composition may really crystallise or unmix. VASP then calculated the cells in r²SCAN+rVV10 at one k-point, without spin. A cell counts as relaxed if no force is over 0.15 eV/Å. A learned potential proposes how the ions follow a strain or a field, and directions in which it slides are pinned. That can leave one cell's modulus a fifth too high. The moduli are Voigt's averages, an upper bound. Neighbours are counted within 0.4 Å of the sum of their covalent radii but not across four-membered rings, and their means are over the atoms. The mean bond length averages each kind of bond's median. The formation energy is from the elements' crystals and molecules, whose runs had their own cutoff and k-meshes, with no correction. The electrons' responses are plain r²SCAN's. The spectrum is of independent electrons on a finer mesh, with the empty bands raised by HSE06's shift. Tauc's line is fitted where α is 100,000 to 400,000 per cm. The index is at 1550 nm, from that spectrum alone. The index leaves out the defects' absorption, below the Tauc gap or under 0.25 eV in r²SCAN. A nearly gapless cell's index can be a fifth from the others'.", "check_against_measurements": {"summary": "Against measurements on chalcogenide films and glasses, this method's mean error, and its root-mean-square error in a change, were: density 3% low and 4% (32 cases, and 1 with no value); Young's modulus 14% low and 20% (32 cases); index 7% high and 11% (18 cases); dielectric constant κ 4% high and 24% (8 cases, and 2 with no value); Tauc gap 22% low and 29% (27 cases). Over amorphous materials of all sorts, they were 1% high and 2% for 50 bond lengths, and 1% high and 13% for 53 coordination numbers. Between like materials the Tauc gap did no better than predicting no change. There were too few cases to judge dielectric constant κ. No formation energy or thermal conductivity was compared.", "properties": {"density": {"bar": "met", "least_change_taken_as_resolved": "10%"}, "Young's modulus": {"bar": "missed, with an error in a change of 20%, against a bar of 13% and 44% for predicting no change", "least_change_taken_as_resolved": "22%"}, "refractive index": {"bar": "missed, with an error in a change of 11%, against a bar of 3.5% and 22% for predicting no change", "least_change_taken_as_resolved": "13%"}, "mean bond length": {"bar": "missed, with an error in a change of 2.7% among films, against a bar of 2% and 22% for predicting no change", "least_change_taken_as_resolved": "4%"}, "mean coordination number": {"bar": "missed, with an error in a change of 13% (15% among films), against a bar of 10% and 69% for predicting no change", "least_change_taken_as_resolved": "17%"}}, "failed": {"Tauc gap, between like materials": "an error in a change of 29%, against a bar of 9% and 24% for predicting no change"}}, "atoms_in_the_cell": {"Sb": 58, "Te": 40}, "density_g_per_cm3": 6.043, "youngs_modulus_gpa": 23.564, "mean_coordination": 2.878, "mean_bond_length_angstrom": 2.912, "formation_energy_ev_per_atom": 0.048, "bulk_modulus_gpa": 20.718, "shear_modulus_gpa": 8.991, "failures": [], "structure_from_the_learned_potential": {"cubic_cell_side_angstrom": 14.76, "positions_angstrom": {"Sb": [[8.972, 12.754, 6.194], [8.582, 11.973, 11.321], [1.351, 1.026, 5.351], [14.363, 5.276, 8.3], [5.106, 6.121, 5.788], [10.691, 13.515, 2.938], [9.49, 6.23, 8.806], [12.04, 11.617, 8.837], [9.273, 6.34, 1.822], [11.566, 0.53, 6.439], [11.265, 10.795, 11.496], [7.145, 4.308, 4.668], [6.637, 11.277, 5.271], [4.294, 14.724, 13.219], [14.279, 0.138, 7.371], [0.66, 14.477, 10.561], [11.775, 10.223, 4.181], [8.066, 8.718, 5.0], [1.679, 11.204, 12.453], [9.73, 8.328, 10.761], [4.282, 0.548, 9.014], [3.197, 11.82, 4.024], [11.446, 4.437, 10.078], [0.758, 7.154, 0.139], [7.565, 2.77, 13.835], [6.777, 12.979, 2.378], [11.596, 0.437, 12.001], [7.441, 4.529, 10.103], [6.468, 10.714, 8.126], [0.084, 0.01, 0.149], [14.687, 4.016, 1.345], [1.577, 1.749, 1.997], [8.609, 0.392, 1.767], [13.541, 7.745, 11.171], [11.514, 9.094, 0.012], [5.236, 2.341, 6.972], [3.657, 10.114, 1.662], [7.122, 9.464, 11.118], [14.557, 3.636, 12.621], [8.705, 11.65, 14.168], [3.628, 10.823, 8.333], [3.089, 9.572, 5.826], [1.685, 1.151, 12.808], [0.274, 9.219, 6.696], [12.293, 3.584, 2.953], [14.245, 9.282, 13.507], [3.907, 9.338, 12.28], [0.86, 5.515, 3.741], [2.57, 3.323, 6.593], [5.894, 2.443, 1.63], [9.653, 7.166, 13.442], [5.605, 7.968, 3.632], [0.511, 12.845, 3.421], [2.903, 8.277, 9.754], [5.648, 14.516, 5.67], [13.748, 10.761, 2.025], [0.959, 5.911, 10.807], [4.09, 4.193, 11.814]], "Te": [[4.021, 12.753, 11.167], [7.069, 13.699, 8.235], [10.784, 14.152, 9.126], [9.605, 2.655, 11.232], [5.734, 1.77, 11.453], [3.372, 7.007, 13.783], [8.958, 14.63, 13.685], [12.476, 7.373, 7.731], [3.361, 4.232, 3.875], [13.553, 1.95, 10.343], [2.878, 13.768, 6.858], [3.469, 3.126, 0.262], [12.454, 6.875, 1.614], [12.04, 12.642, 0.653], [1.487, 8.532, 2.566], [7.405, 8.885, 14.011], [9.615, 3.64, 1.015], [8.35, 0.623, 4.83], [12.593, 7.501, 4.569], [4.759, 5.596, 9.426], [11.045, 3.26, 7.042], [9.529, 9.797, 2.494], [5.954, 12.128, 14.578], [6.819, 7.721, 7.543], [2.186, 2.366, 9.574], [9.542, 5.812, 4.661], [13.968, 12.435, 5.962], [13.531, 12.908, 12.185], [2.242, 12.249, 0.295], [1.635, 6.742, 6.883], [9.983, 10.149, 7.604], [8.117, 3.159, 7.365], [12.646, 0.782, 3.502], [12.66, 1.787, 14.388], [12.225, 5.526, 12.731], [4.564, 14.749, 2.654], [6.388, 5.837, 1.942], [13.994, 3.733, 5.278], [0.476, 9.968, 9.521], [6.579, 5.37, 12.911]]}}, "structure_relaxed_by_dft": {"cubic_cell_side_angstrom": 14.953, "positions_angstrom": {"Sb": [[9.153, 13.019, 5.946], [8.095, 11.594, 11.286], [1.301, 1.08, 5.613], [14.54, 5.44, 8.398], [5.174, 6.409, 5.915], [10.762, 13.7, 2.665], [9.673, 6.194, 9.017], [12.179, 11.748, 9.122], [9.447, 6.449, 2.068], [11.54, 0.489, 6.764], [10.92, 10.768, 11.555], [7.191, 4.535, 4.756], [6.798, 11.455, 5.215], [4.26, 14.838, 13.462], [14.317, 0.101, 7.576], [0.874, 14.657, 10.744], [11.989, 10.506, 4.213], [8.228, 8.886, 5.099], [1.43, 11.288, 12.796], [9.708, 8.122, 11.164], [4.512, 0.528, 9.049], [3.192, 12.037, 4.132], [11.658, 4.433, 10.237], [1.095, 7.144, 0.216], [7.544, 2.903, 14.458], [7.013, 13.442, 2.102], [11.929, 0.463, 12.09], [7.624, 4.316, 10.136], [6.688, 10.993, 8.068], [0.03, 0.136, 0.124], [14.666, 4.045, 1.459], [1.55, 1.919, 1.952], [8.928, 0.339, 0.994], [13.821, 7.754, 11.439], [11.682, 9.156, 0.202], [5.25, 2.331, 6.883], [3.669, 10.376, 1.754], [6.924, 8.87, 11.547], [14.775, 3.731, 12.633], [8.659, 11.555, 14.098], [3.837, 11.12, 8.44], [3.2, 9.809, 5.959], [1.697, 1.272, 13.017], [0.384, 9.388, 6.854], [12.383, 3.342, 3.167], [14.504, 9.185, 13.846], [3.904, 9.666, 12.497], [0.758, 5.578, 3.824], [2.581, 3.393, 6.819], [5.647, 2.9, 1.869], [9.859, 7.109, 13.876], [5.732, 8.239, 3.747], [0.473, 13.014, 3.527], [3.12, 8.66, 9.895], [5.67, 14.778, 5.464], [13.971, 10.931, 2.047], [1.044, 5.928, 10.912], [4.253, 3.985, 11.811]], "Te": [[3.611, 13.109, 11.308], [7.311, 14.065, 7.933], [10.779, 14.203, 9.367], [9.946, 2.63, 11.572], [5.946, 1.62, 11.767], [3.591, 7.185, 13.846], [9.242, 14.395, 13.283], [12.628, 7.473, 7.927], [3.316, 4.338, 4.094], [13.9, 2.002, 10.417], [2.866, 14.05, 7.042], [3.356, 3.443, 0.293], [12.622, 6.99, 1.825], [12.35, 12.769, 0.54], [1.647, 8.588, 2.616], [7.418, 8.805, 14.351], [9.763, 3.788, 1.139], [8.245, 0.608, 4.316], [12.798, 7.778, 4.662], [5.044, 5.455, 9.515], [11.108, 3.262, 7.393], [9.742, 10.018, 2.529], [5.959, 12.29, 14.604], [6.936, 7.987, 7.684], [2.41, 2.272, 9.731], [9.657, 5.91, 4.911], [14.079, 12.635, 6.054], [13.825, 12.942, 12.14], [2.15, 12.442, 0.377], [1.644, 6.898, 6.979], [10.282, 10.526, 7.396], [8.165, 3.086, 7.329], [12.743, 0.579, 3.672], [12.769, 1.874, 14.522], [12.436, 5.593, 12.952], [4.722, 0.161, 2.342], [6.538, 6.087, 2.067], [14.115, 3.828, 5.388], [0.609, 10.042, 9.729], [6.695, 5.248, 13.003]]}}, "run_times": ["melt and quench on a learned NEP in LAMMPS, and an anneal on PET-MAD-S 1.6, 6 runs (98 to 102 atoms): 1,273 to 1,365 s each on 4 vCPUs (AMD EPYC).", "r²SCAN+rVV10 relaxation in VASP, 4 runs (98 to 102 atoms): 860 to 1,277 s each on 16 vCPUs (AMD EPYC).", "r²SCAN response to a field in VASP (102 atoms): 9,846 s on 16 vCPUs (AMD EPYC).", "r²SCAN+rVV10 elastic constants in VASP, 4 runs (98 to 102 atoms): 1,128 to 2,124 s each on 16 vCPUs (AMD EPYC).", "HSE06 levels in VASP, 2 runs (102 atoms): 144 to 164 s each on 16 vCPUs (AMD EPYC, Intel Xeon).", "r²SCAN optical spectrum in VASP, 2 runs (102 atoms): 808 to 813 s each on 16 vCPUs (AMD EPYC).", "r²SCAN response to a field in VASP, with no result: 17,366 s on 16 vCPUs (AMD EPYC)."]}